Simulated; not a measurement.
{"title": "On β-PbF₂(111), one Pb atom takes 2 hfac in exchange for the surface's halide", "sort": "ligand exchange", "process": "A model of a step in thermal atomic layer etching. Materials and reagents are varied systematically, so this pair needn't be a known or workable etch.", "surface": "β-PbF₂(111). The reacting atom is one of the top Pb atoms, chosen for its low coordination. It starts with 7 F as neighbours, of which no F is terminal.", "notation": "Each energy is that of its equation's right side less the left, so it's negative where energy is released. What isn't in square brackets is a gas. hfac is hexafluoroacetylacetonate.", "series": [{"series": "On fluorides and fluorinated surfaces, a metal atom takes 2 hfac in exchange for the surface's halide", "what_changes": "the surface", "here": "β-PbF₂(111)"}, {"series": "On the (111) face of a fluorite difluoride, a metal atom takes 2 hfac in exchange for the surface's halide", "what_changes": "the compound", "here": "PbF₂"}, {"series": "On β-PbF₂(111), one Pb atom takes 2 of an anionic ligand in exchange for the surface's halide", "what_changes": "the ligand", "here": "hfac"}, {"series": "On β-PbF₂(111), one Pb atom takes one hfac after another", "what_changes": "their number", "here": 2}, {"series": "On fluorides and fluorinated surfaces, a metal atom takes as many hfac as its valence", "what_changes": "the surface", "here": "β-PbF₂(111)"}], "method": {"slab": "The slab was cut from the crystal, at r²SCAN+rVV10's lattice, as a stoichiometric and nonpolar one whose ending the learned potential PET-MAD chose. Both its sides were relaxed in r²SCAN+rVV10 before its lowest atoms were held. For this record DFT relaxed all but the 18 held atoms of the slab's 81 (Pb₂₇F₅₄), in a periodic cell of 12.50 by 12.50 Å at 60° (1.35 nm²) that is 27.5 Å high.", "dft": "Plane-wave PAW DFT in our DFT code, with a cutoff of 570 eV (around which the plane waves fade out), the Γ point alone, Gaussian smearing of 0.02 eV and a dipole correction. Each gas is one molecule in a box, at the same cutoff. Structures were converged on r²SCAN+rVV10's own forces, to 0.03 eV/Å unless a doubt says otherwise, by our optimiser, in which a learned potential only chooses the next point. Each energy is then a single point with a search for lower electronic states, magnetic ones included. The values in HSE06-D3(BJ), rev-vdW-DF2, RPBE and ωB97M-V are such single points on r²SCAN+rVV10's structures, and not those methods' own minima or saddles. RPBE has no dispersion term, so can put a state that dispersion binds, as it does a large adsorbed molecule, far too high.", "search": "Each changed surface was searched with the potential PET-MAD-S 1.6, learned from r²SCAN without spin, with D3(BJ) added, in 192 to 528 relaxations from random starts, short hot dynamics, ligands placed anew and hops of anions. Only forms in which every ligand is whole and bonded to the reacting atom, and no other metal atom has moved by over 1.6 Å, were counted. Those counts include a deeper search, from new starts and with more moves of anions, for the surface without its Pb atom and 2 F. The vacancy was also searched without the limit on moves, which gained 0.1 eV at most. Molecules' shapes and spins were searched with the learned potential OrbMol-v2. DFT relaxed the lowest one or few of each, and its own lowest is given. A lower form may exist.", "crystal": "The bulk crystal is PbF₂ in the space group Fm-3m, relaxed in r²SCAN+rVV10, with a 6×6×6 mesh of k-points."}, "known_errors": ["This sort missed our check against the temperatures at which chlorosilanes and TiCl₄ begin to etch fluoride powders, which tests only an order. Over 17 cases, the energy of an atom's whole removal from one flat face in r²SCAN+rVV10 put 28 of 38 like pairs (74%) in the measured order, where the mark was 75% and chance gives 50%. Those cases rest on seven slabs, and no other ligand or sort of surface was tested.", "A search with twice the effort and another seed led DFT to a form of one of the changed surfaces over 0.1 eV lower in 11 of 46 repeated cases (by up to 1.33 eV). Those repeats were made without any deeper search. On halides, slabs with 1.5 to 2.1 times the atoms changed 12 cases' energies by 0.076 eV on average (2.1% of their mean size), and by at most 0.22. VASP, on the same structures and where it found the same total moments, changed 26 cases' energies by 0.035 eV on average (1.3% of their mean size), and by at most 0.18. A finer k-mesh changed 24 cases' energies by 0.007 eV on average (0.2% of their mean size), and by at most 0.08.", "With two or more ligands on the atom, one search alone can miss a far lower form. ", "Molecules and crystals passed our check of the changes between like cases, against measured or tabulated enthalpies, which include the vibrations that these energies lack. r²SCAN+rVV10's mean errors, with their shares of the enthalpies' mean size, were 0.17 eV (5%) for 19 sublimations of halides, 0.10 eV (9%) for 13 gaseous dimers and adducts, 0.31 eV (33%) for 9 gas reactions that each exchange two to four F for Cl (half of it from InF₃ alone) and 0.33 eV (35%) for 4 reactions that form gaseous acetylacetonates. In the first two groups its values mostly lie above the enthalpies. On r²SCAN+rVV10's structures the four shares were 4, 8, 50 and 52% in HSE06-D3(BJ); 11, 10, 39 and 46% in rev-vdW-DF2; 43, 42, 41 and 53% in RPBE; 4, 5, 35 and 24% in ωB97M-V.", "Energies are electronic ones, extrapolated to no smearing, with no zero-point, thermal or entropy terms and no spin–orbit coupling. They hold for this slab and coverage, and the slab's size wasn't varied for this case.", "These are differences between minima. No barrier was calculated, nor any decomposition of the ligands, and each gas is the one written molecule, though some would condense or form larger ones."], "doubts": ["Some of these results are doubtful; see the notes after them."], "values": [{"quantity": "energy for the atom to leave as its plain halide", "definition": "[the starting surface] → [the surface without its Pb atom and 2 F] + PbF₂", "eV": {"r²SCAN+rVV10": 2.88, "HSE06-D3(BJ)": 3.24, "rev-vdW-DF2": 3.33, "RPBE": 2.96, "ωB97M-V": 2.92}, "agreement": "The 4 methods with dispersion agree on the sign, and span 0.45 eV, or 16% of r²SCAN+rVV10's value. RPBE, without dispersion, has the same sign as r²SCAN+rVV10."}, {"quantity": "energy of the whole removal from this site", "definition": "[the starting surface] + 2 Hhfac → [the surface without its Pb atom and 2 F] + Pb(hfac)₂ + 2 HF", "eV": {"r²SCAN+rVV10": 2.01, "HSE06-D3(BJ)": 2.45, "rev-vdW-DF2": 2.68, "RPBE": 2.87, "ωB97M-V": 2.01}, "agreement": "The 4 methods with dispersion agree on the sign, and span 0.67 eV, or 33% of r²SCAN+rVV10's value. RPBE, without dispersion, has the same sign as r²SCAN+rVV10."}, {"quantity": "energy of the whole removal from the bulk crystal", "definition": "[one Pb atom's share of the bulk crystal] + 2 Hhfac → Pb(hfac)₂ + 2 HF", "eV": {"r²SCAN+rVV10": 1.75, "HSE06-D3(BJ)": 1.71, "rev-vdW-DF2": 1.66, "RPBE": 1.34, "ωB97M-V": 1.64}, "agreement": "The 4 methods with dispersion agree on the sign, and span 0.11 eV, or 6% of r²SCAN+rVV10's value. RPBE, without dispersion, has the same sign as r²SCAN+rVV10."}], "notes": ["DFT gave no minimum for the Pb atom with 2 hfac on it. As it relaxed the proposed forms, a ligand was no longer bonded to the reacting atom. So the values that need it aren't given.", "With 1 hfac, 3 of the surface's own F have gone to new sites, and that state's energy includes this, on which the methods can differ much."], "states": {"about": "All of these are r²SCAN+rVV10's, unless a key names another method. An atom's number is its place in the cell, and a bonded neighbour is any atom within about 1.3 times the sum of the covalent radii. A slab's gap and edges are those of the whole thin slab at its k-points, surface states and underside included, so they aren't the material's own. Where a molecule has no bound empty level, its LUMO is a state of its box. The dipole is the whole cell's, and is positive where its positive end is on top. Numbers differ from state to state. Positions are those of the reacting atom, its ligands and their bonded neighbours, or of the atoms around a vacancy, with the vacuum along +z.", "each": [{"state": "the starting surface", "formula": "Pb₂₇F₅₄", "bonded_neighbours_Å": {"Pb26": "F46 2.46, F64 2.48, F66 2.49, F72 2.50, F51 2.57, F37 2.57, F59 2.57"}, "bonds_that_tie_it_to_the_surface_Å": {"Pb26": [2.46, 2.48, 2.49, 2.5, 2.57, 2.57, 2.57]}, "bader_charges_e": {"Pb26": 1.61}, "gap_eV": {"r²SCAN+rVV10": 4.77, "HSE06-D3(BJ)": 5.63}, "band_edges_from_the_vacuum_eV": {"r²SCAN+rVV10": {"highest_filled": -6.68, "lowest_empty": -1.91}, "HSE06-D3(BJ)": {"highest_filled": -7.22, "lowest_empty": -1.59}}, "dipole_e_Å": 0.02, "positions_Å": "Pb26 4.16 7.22 13.39; F37 2.08 8.42 12.50; F46 4.16 7.21 10.93; F51 6.25 8.42 12.49; F59 4.17 4.81 12.49; F64 4.16 9.62 14.04; F66 2.08 6.01 14.03; F72 6.25 6.01 14.04"}, {"state": "the surface with 1 hfac on its Pb atom and 1 F fewer", "formula": "Pb₂₇C₅HO₂F₅₉", "other_starts_relaxed_by_dft_lie_higher_by_eV": [0.12, 0.51], "bonded_neighbours_Å": {"Pb26": "F71 2.41, F46 2.41, F66 2.44, F51 2.54, F37 2.58, F59 2.60"}, "bonds_that_tie_it_to_the_surface_Å": {"Pb26": [2.41, 2.41, 2.44, 2.54, 2.58, 2.6]}, "ligands'_bonds_to_metal_atoms_Å": ["hfac: O81–Pb26 2.76"], "rise_from_its_starting_place_Å": -0.06, "bader_charges_e": {"Pb26": 1.61, "O81": -1.22, "O93": -1.22, "sum over the ligands": -0.9}, "gap_eV": {"r²SCAN+rVV10": 3.19, "HSE06-D3(BJ)": 4.12}, "dipole_e_Å": 0.14}, {"state": "Hhfac", "formula": "C₅H₂O₂F₆", "bonded_neighbours_Å": {"H1": "O14 1.01"}, "bader_charges_e": {"H1": 0.65, "O14": -1.16}}, {"state": "HF", "formula": "HF", "bonded_neighbours_Å": {"H1": "F2 0.92"}, "bader_charges_e": {"H1": 0.72, "F2": -0.72}}, {"state": "the surface without its Pb atom and 2 F", "formula": "Pb₂₆F₅₂", "other_starts_relaxed_by_dft_lie_higher_by_eV": [0.0, 0.25, 0.3, 0.65], "bonded_neighbours_Å": {"F50": "Pb20 2.33, Pb26 2.54, Pb12 2.54", "F45": "Pb12 2.37, Pb16 2.39, Pb5 2.52", "F58": "Pb25 2.28, Pb16 2.54, Pb19 2.54", "F63": "Pb26 2.42, Pb24 2.44", "Pb12": "F45 2.37, F35 2.44, F46 2.49, F50 2.54, F53 2.55, F48 2.58", "Pb26": "F53 2.32, F63 2.42, F42 2.43, F28 2.47, F50 2.54", "Pb16": "F45 2.39, F47 2.47, F58 2.54, F33 2.54, F48 2.55, F57 2.61", "Pb19": "F60 2.29, F57 2.37, F69 2.42, F62 2.50, F67 2.51, F58 2.54"}, "gap_eV": {"r²SCAN+rVV10": 4.49, "HSE06-D3(BJ)": 5.12}, "dipole_e_Å": 0.52, "positions_Å": "Pb12 6.17 8.35 10.04; Pb16 4.12 4.87 10.03; Pb19 6.11 3.58 13.36; Pb26 6.07 10.81 13.14; F45 4.17 7.19 10.60; F50 6.45 8.37 12.56; F58 3.92 4.55 12.54; F63 3.94 10.31 12.09"}, {"state": "Pb(hfac)₂", "formula": "PbC₁₀H₂O₄F₁₂", "bonded_neighbours_Å": {"Pb1": "O14 2.28, O28 2.28, O2 2.38, O16 2.38"}, "bader_charges_e": {"Pb1": 1.46, "O2": -1.19, "O14": -1.2, "O16": -1.19, "O28": -1.2}, "homo_lumo_gap_eV": {"r²SCAN+rVV10": 3.41, "HSE06-D3(BJ)": 4.24}, "positions_Å": "Pb1 6.78 9.39 10.17; O2 6.62 11.64 10.91; C3 7.59 12.44 11.00; C4 7.17 13.92 10.93; F5 6.40 14.22 11.99; F6 6.47 14.15 9.82; F7 8.22 14.75 10.94; C8 8.94 12.13 11.19; C9 9.40 10.83 11.34; C10 10.88 10.61 11.70; F11 10.97 10.04 12.91; F12 11.59 11.74 11.71; F13 11.44 9.78 10.81; O14 8.76 9.75 11.24; H15 9.65 12.94 11.26; O16 8.35 7.97 9.10; C17 9.39 8.36 8.53; C18 10.49 7.27 8.43; F19 10.77 6.81 9.65; F20 11.62 7.72 7.88; F21 10.05 6.25 7.69; C22 9.65 9.61 7.95; C23 8.70 10.62 7.92; C24 9.02 11.91 7.13; F25 10.27 11.93 6.65; F26 8.18 12.03 6.10; F27 8.86 12.98 7.92; O28 7.55 10.65 8.45; H29 10.60 9.78 7.48"}, {"state": "PbF₂", "formula": "PbF₂", "bonded_neighbours_Å": {"Pb1": "F2 2.04, F3 2.04"}, "bader_charges_e": {"Pb1": 1.42, "F3": -0.71}}]}, "notes_on_the_results": {"doubts": ["With a first anionic ligand this site rebuilds locally, which in three cases gained only 0.1 to 0.2 eV in r²SCAN+rVV10. The other methods probably differ mostly over that, and not over the exchange. The vacancy rebuilds likewise.", "Against the bulk crystal the vacancy costs 0.27 eV in r²SCAN+rVV10 but 0.74 in HSE06-D3(BJ), so its form may be peculiar to the former."]}, "run_times": ["r²SCAN+rVV10 relaxation in our DFT code, with the learned potential PET-MAD choosing the steps, 18 runs (78 to 107 atoms): 27 to 425 s each on 16 vCPUs (AMD EPYC, Intel Xeon).", "r²SCAN+rVV10 single point in our DFT code, with a search for lower electronic states, 18 runs (78 to 107 atoms): 44 to 251 s each on 16 vCPUs (AMD EPYC, Intel Xeon, Intel Xeon Platinum 8488C).", "search for low forms with the learned potential PET-MAD and D3(BJ), 7 runs (78 to 107 atoms): 880 to 4,477 s each on 16 vCPUs (AMD EPYC, Intel Xeon).", "search for low forms with the learned potential PET-MAD and D3(BJ) (81 atoms): 1,565 s on 32 vCPUs (AMD EPYC).", "rev-vdW-DF2 single point in our DFT code, with a search for lower electronic states, 4 runs (78 to 94 atoms): 28 to 100 s each on 16 vCPUs (AMD EPYC, Intel Xeon, Intel Xeon Platinum 8488C).", "RPBE single point in our DFT code, with a search for lower electronic states, 4 runs (78 to 94 atoms): 20 to 96 s each on 16 vCPUs (AMD EPYC, Intel Xeon).", "HSE06-D3(BJ) single point in our DFT code, with a search for lower electronic states (81 atoms): 15 s on one H200.", "ωB97M-V single point in our DFT code, with a search for lower electronic states (81 atoms): 24 s on one H200.", "HSE06-D3(BJ) single point in our DFT code, with a search for lower electronic states, 3 runs (78 to 94 atoms): 215 to 317 s each on 16 vCPUs (AMD EPYC, Intel Xeon).", "ωB97M-V single point in our DFT code, with a search for lower electronic states, 3 runs (78 to 94 atoms): 527 to 793 s each on 16 vCPUs (AMD EPYC).", "search for a molecule's low forms with the learned potential OrbMol-v2, 4 runs (2 to 29 atoms): 13 to 221 s each on 8 vCPUs (AMD EPYC).", "r²SCAN+rVV10 relaxation of a molecule in our DFT code, with the learned potential OrbMol-v2 choosing the steps, 4 runs (2 to 29 atoms): 12 to 65 s each on 16 vCPUs (AMD EPYC, Intel Xeon).", "r²SCAN+rVV10 single point of a molecule in our DFT code, with a search for lower electronic states, 2 runs (15 to 29 atoms): 29 to 45 s each on 16 vCPUs (AMD EPYC).", "rev-vdW-DF2 single point of a molecule in our DFT code, with a search for lower electronic states, 2 runs (15 to 29 atoms): 20 to 73 s each on 16 vCPUs (AMD EPYC).", "RPBE single point of a molecule in our DFT code, with a search for lower electronic states, 2 runs (15 to 29 atoms): 13 to 31 s each on 16 vCPUs (AMD EPYC, Intel Xeon).", "HSE06-D3(BJ) single point of a molecule in our DFT code, with a search for lower electronic states (15 atoms): 19 s on one H200.", "ωB97M-V single point of a molecule in our DFT code, with a search for lower electronic states (15 atoms): 22 s on one H200.", "r²SCAN+rVV10 single point of a molecule in our DFT code, with a search for lower electronic states, 2 runs (2 to 3 atoms): 32 to 44 s each on 8 vCPUs (AMD EPYC).", "rev-vdW-DF2 single point of a molecule in our DFT code, with a search for lower electronic states, 2 runs (2 to 3 atoms): 18 to 24 s each on 8 vCPUs (AMD EPYC).", "RPBE single point of a molecule in our DFT code, with a search for lower electronic states, 2 runs (2 to 3 atoms): 9 to 12 s each on 8 vCPUs (AMD EPYC).", "HSE06-D3(BJ) single point of a molecule in our DFT code, with a search for lower electronic states, 2 runs (2 to 3 atoms): 19 to 27 s each on 8 vCPUs (AMD EPYC).", "ωB97M-V single point of a molecule in our DFT code, with a search for lower electronic states, 2 runs (2 to 3 atoms): 59 to 66 s each on 8 vCPUs (AMD EPYC).", "HSE06-D3(BJ) single point of a molecule in our DFT code, with a search for lower electronic states (29 atoms): 160 s on 16 vCPUs (Intel Xeon).", "ωB97M-V single point of a molecule in our DFT code, with a search for lower electronic states (29 atoms): 813 s on 16 vCPUs (Intel Xeon).", "r²SCAN+rVV10 single point of the bulk crystal in our DFT code, with a search for lower electronic states (3 atoms): 4 s on 16 vCPUs (AMD EPYC).", "rev-vdW-DF2 single point of the bulk crystal in our DFT code, with a search for lower electronic states (3 atoms): 3 s on 16 vCPUs (AMD EPYC).", "RPBE single point of the bulk crystal in our DFT code, with a search for lower electronic states (3 atoms): 3 s on 16 vCPUs (AMD EPYC).", "HSE06-D3(BJ) single point of the bulk crystal in our DFT code, with a search for lower electronic states (3 atoms): 36 s on 16 vCPUs (AMD EPYC).", "ωB97M-V single point of the bulk crystal in our DFT code, with a search for lower electronic states (3 atoms): 15 s on one H200."]}